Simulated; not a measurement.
{"formula": "RbScAu2Sb2", "space_group": "P-3m1", "property": "plasma frequency and Fermi velocity", "method": {"name": "r²SCAN+rVV10", "program": "The DFT code and BoltzTraP2 26.3.1", "known_error": "In our tests on 28 metals, its plasma frequencies missed the measured ones by 13% in the median and were mostly too high, most of all in the magnets Fe and FeSn, at 1.7 and 2.6 times the measured."}, "notes": ["BoltzTraP2 interpolated the bands from 396 irreducible k-points. The sums over the Fermi surface are at 300 K, without spin–orbit coupling. The plasma frequency is Drude's, unscreened. All electrons are taken to have one mean free path λ, which isn't calculated. Correlations that make electrons heavier are left out."], "values": {"plasma_frequency_eV": 2.51, "rms_fermi_velocity_1e5_m_per_s": 5.15, "resistivity_times_mean_free_path_1e-16_ohm_m2": 46.7, "lowest_plasma_frequency_eV": 0.37, "highest_plasma_frequency_eV": 3.07, "resistivity_times_mean_free_path_along_best_axis_1e-16_ohm_m2": 31.6, "resistivity_times_mean_free_path_along_worst_axis_1e-16_ohm_m2": null}, "structure": {"cell": {"a": 4.554, "c": 9.119}, "sites": [["Rb", "1a", 0, 0, 0], ["Sc", "1b", 0, 0, 0.5], ["Au", "2d", "1/3", "2/3", 0.3511], ["Sb", "2d", "1/3", "2/3", 0.7189]], "relaxed_in": "r²SCAN+rVV10", "starting_structure": "a calculated one from the Alexandria database"}, "ground_state": {"method": "r²SCAN+rVV10", "program": "dft", "energy_above_hull_meV_per_atom": 0, "magnetic_order": "none"}, "notes_on_the_results": {"notes": ["The plasma frequency is 3.07 eV in the ab plane and 0.37 along c, with a root mean square of 2.51. On their own k-mesh, these sums have 0.25 states per eV and atom at the Fermi level.", "The resistivity times λ is 31.6 × 10⁻¹⁶ Ω m² in the ab plane and 1100 along c, with a harmonic mean of 46.7. A product of over 999 isn't given as a value, since it is only rough, and the k-mesh's noise can make it far too low."]}, "run_times": {"this_property": ["r²SCAN+rVV10 single point with band energies (6 atoms, 375 k-points, bands at 58 k-points): 16 s on 4 vCPUs (Intel Xeon).", "r²SCAN+rVV10 single point with band energies, 4 runs (6 atoms, 375 k-points): from 6 s (bands at 396 k-points) to 17 s (bands at 320 k-points) on 16 vCPUs (Intel Xeon), summing to 47 s.", "BoltzTraP2, band interpolation and Boltzmann transport, 3 runs (6 atoms, 4 bands): from 3 s (58 irreducible k-points) to 4 s (396 irreducible k-points) on 4 vCPUs (Intel Xeon), summing to 11 s.", "Together these used 14 vCPU-minutes."]}}